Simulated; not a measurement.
{"formula": "BaPd5Si2", "space_group": "Immm", "property": "relaxed structure and formation energy", "method": {"name": "r²SCAN", "program": "dft", "known_error": "On alloys and other crystals with few anions or none in our tests, it missed measured formation enthalpies by 0.05 eV per atom and volumes by 1.5% on average. Its competing phases and elements may have used one too. Put on one zero, their energies agreed within 0.13 meV per atom in nine of ten, but about one magnetic run in fifty ended in another state."}, "notes": ["A learned potential took the relaxation's first steps, and DFT finished it. No distortion of lower symmetry was looked for, except any that an order of spins or orbitals brings, so the crystal may be unstable against one.", "The hull is built from a list of measured and predicted phases of these elements, in the same method. Most of those were relaxed by a learned potential and then loosely by DFT, which in a few left the potential's cell as it was.", "In our tests the cohesive energies of 22 transition metals missed by 0.4 eV per atom on average, and a compound carries its elements' errors in proportion.", "The states at the Fermi level are averaged over about 0.1 eV.", "A label such as Pd1 counts that element's sites, in the structure's order.", "The formation energy is relative to bcc Ba, fcc Pd (ferromagnetic in r²SCAN, unlike the real metal; the moments lower that metal by about 10 meV per Pd atom) and diamond Si.", "Our list of phases has no other structure of this formula, so none was compared."], "structure": {"cell": {"a": 3.962, "b": 7.029, "c": 10.369}, "sites": [["Ba", "2a", 0, 0, 0], ["Pd", "2d", 0.5, 0, 0.5], ["Pd", "8l", 0, 0.1932, 0.3372], ["Si", "4j", 0.5, 0, 0.2708]], "relaxed_in": "r²SCAN", "before_relaxation": {"source": "a calculated one from the Alexandria database", "space_group": "Immm", "cell": {"a": 3.986, "b": 7.11, "c": 10.402}, "sites": [["Ba", "2a", 0, 0, 0], ["Pd", "2d", 0.5, 0, 0.5], ["Pd", "8l", 0, 0.1933, 0.3384], ["Si", "4j", 0.5, 0, 0.2693]]}}, "values": {"formation_energy_eV_per_atom": -0.705, "energy_above_hull_meV_per_atom": 4, "cohesive_energy_eV_per_atom": 4.69, "band_gap_eV": 0.0, "states_at_fermi_level_per_eV_per_atom": 0.42, "unenhanced_sommerfeld_coefficient_mJ_per_K2_per_mol_of_atoms": 1.0, "density_g_per_cm3": 8.35, "volume_Å3_per_atom": 18.05, "magnetic_order": "none", "dimensions_of_bonding": 3, "is_polar": false, "nearest_neighbours_Å": {"Pd–Si": 2.38, "Ba–Pd": 3.38}, "neighbours": {"Ba": "14 Pd (8 at 3.38, 2 at 3.51 and 4 at 3.75 Å), 4 Si at 3.44 Å and 2 Ba at 3.96 Å", "Pd1": "2 Si at 2.38 Å (180° apart), 8 Pd at 2.94 Å and 2 Ba at 3.51 Å", "Pd2": "3 Si (1 at 2.43 and 2 at 2.50 Å), 5 Pd (1 at 2.72, 2 at 2.80 and 2 at 2.94 Å) and 3 Ba (2 at 3.38 and 1 at 3.75 Å) [1 more Pd at 3.38 Å]", "Si": "7 Pd (1 at 2.38, 2 at 2.43 and 4 at 2.50 Å) and 2 Ba at 3.44 Å"}, "shortest_distances_of_other_pairs_Å": {"Si–Si": 3.96}, "lowest_mixture_of_other_formulas": [{"formula": "BaPd3Si", "space_group": "I4_1md", "share_of_atoms": 0.625, "formation_energy_eV_per_atom": -0.724, "structure_is_by_analogy": true}, {"formula": "Pd2Si", "space_group": "P-62m", "share_of_atoms": 0.375, "formation_energy_eV_per_atom": -0.683, "structure_is_from": "the Materials Project"}], "energy_above_that_mixture_meV_per_atom": 4}, "notes_on_the_results": {"notes": ["The relaxed crystal is itself among the listed phases, one from Alexandria.", "No lower state came from starting with parallel spins."]}, "run_times": {"relaxation_and_ground_state": ["The learned potential PET-MAD, first guess at the structure, which DFT may not use (8 atoms): 10 s on 4 vCPUs (Intel Xeon).", "r²SCAN single point, 5 runs (8 atoms): from 10 s (288 k-points, light settings) to 50 s (288 k-points, spin-polarised, light settings) on 4 vCPUs, summing to 1.9 min.", "r²SCAN relaxation (8 atoms, 288 k-points, 5 steps): 30 s on 4 vCPUs (Intel Xeon Platinum 8175M).", "r²SCAN relaxation (8 atoms, 640 k-points, 4 steps): 13 s on 16 vCPUs (Intel Xeon).", "r²SCAN single point with band energies (8 atoms, 320 k-points, bands at 268 k-points): 38 s on 4 vCPUs (Intel Xeon 6975P-C).", "Together these used 16 vCPU-minutes."]}}